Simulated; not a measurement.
{"formula": "Ni4Zn5Ga", "space_group": "C2/m", "property": "optical response and colour of a metal", "method": {"name": "r²SCAN", "program": "dft", "known_error": "In our tests on 21 metals, its reflectance near 633 nm missed the measured one by 4 percentage points in the median, but by 19 to 28 in copper, TiN and AuAl₂, and in an earlier test by 38 in VN."}, "notes": ["The spectrum is that of independent particles, without local fields or spin–orbit coupling. The free electrons' damping isn't calculated, but taken as 0.1 eV. The transitions between bands are smeared by 0.1 eV, and their lifetimes, which would smooth peaks and dips, are left out.", "A reflectance is a flat surface's at normal incidence, and the colour is that of its mirror reflection in daylight. They and ε are means over polarisations. The film is free-standing and has that mean ε, and the sunlight is AM1.5G. The sphere is far smaller than the wavelength, and a value for a range is a mean over photon energy. The dip is the lowest clear local minimum from 390 to 750 nm, and its place is only rough.", "The lowest plasmon is taken as the first energy at which ε₁ rises through zero with an ε₂ under 2, or under 5 if that zero is sharp. The strongest peak of energy loss can lie far higher. Over 8 eV ε₁ often grazes zero, so the plasmon can be many eV wide, and another zero could have counted. Its energy hasn't been tested against measurement."], "values": {"unscreened_plasma_energy_of_free_electrons_eV": 5.21, "least_unscreened_plasma_energy_over_polarisations_eV": 4.66, "polarisation_of_plasmon_and_onset": "in the direction in which the crystal conducts best", "lowest_plasmon_eV": 13.88, "interband_onset_eV": null, "reflectance_percent": {"450 nm": 42, "550 nm": 56, "633 nm": 64, "650 nm": 65}, "permittivity_at_633_nm": {"ε1": -9.2, "ε2": 13}, "dip_in_reflectance": {"wavelength_nm": 420, "reflectance_percent": 40}, "interband_ε2": {"0.5 eV": 92, "0.75 eV": 54, "1 eV": 26, "1.25 eV": 21, "1.5 eV": 22, "2 eV": 13, "3 eV": 9.9, "5 eV": 6.5}, "plasmonic_quality_−ε1/ε2_at_633_nm": 0.68, "colour_CIELAB": {"L*": 80, "a*": 1, "b*": 14, "C*": 14}, "sunlight_absorbed_by_an_opaque_piece_percent": 35, "daylight_through_a_10_nm_film_percent": 35, "width_of_hyperbolic_range_eV": 0.0, "absorption_of_a_small_sphere_in_water_um2_per_um3": {"400 to 700 nm": 23, "700 to 1350 nm": 4.8}, "mean_interband_ε2_from_800_to_2500_nm": 38}, "structure": {"cell": {"a": 12.948, "b": 3.87, "c": 5.792, "beta": 116.14}, "sites": [["Ni", "4i", 0.1724, 0, 0.9169], ["Ni", "4i", 0.4854, 0, 0.2463], ["Zn", "2a", 0, 0, 0], ["Zn", "4i", 0.3234, 0, 0.3604], ["Zn", "4i", 0.3339, 0, 0.8082], ["Ga", "2c", 0, 0, 0.5]], "relaxed_in": "r²SCAN", "starting_structure": "a calculated one from the Alexandria database"}, "ground_state": {"method": "r²SCAN", "program": "dft", "energy_above_hull_meV_per_atom": 59, "magnetic_order": "none"}, "notes_on_the_results": {"notes": ["The free electrons' plasma energy is 5.21 eV (5.5 at 13° from c, 5.4 along b and 4.7 at 39° from a). The plasmon is given for light polarised in the direction in which the crystal conducts best. That polarisation's ε₁ first rises through zero at 2.73 eV, but with an ε₂ of 8.6 that is too damped to count as a plasmon. The lowest zero that is sharp, or has little loss, is the plasmon at 13.88 eV.", "Up to 8 eV, the mean ε₂ of the transitions between bands has a local peak of 12 at 3.8 eV. For light polarised in the direction in which the crystal conducts best, the ε₂ of the transitions between bands is already over 1 at 0.3 eV, the lowest energy that is looked at, so no onset is given. A clear window, in which it stays under 1 just above the plasmon, is looked for only where the plasmon lies under 5 eV.", "At 633 nm, depending on the polarisation, the reflectance runs from 62 to 67%, a contrast of 5 points.", "The absorption of a small sphere of it in water has no strong, clear peak between 0.5 and 5 eV, but rises to 82 μm² per μm³ by 5 eV. The sphere's plasmon needs ε₁ near −3.5 and a small ε₂.", "From 3.32 eV to 3.90 eV, ε₁ is negative for one polarisation and positive for another, and that is the widest of several such stretches. But to count as hyperbolic it has to be larger in size than ε₂ in both, and no such range is 0.05 eV wide. Within that stretch it comes nearest at 3.71 eV, where ε is −2.1 + 12i at 7° from c and 2.0 + 12i nearly perpendicular to the bc plane."]}, "run_times": {"this_property": ["r²SCAN single point with independent-particle optics (10 atoms, 480 k-points, 240-point k-mesh for the optics, 136 bands, k·p interpolation between the k-points): 38 s on 16 vCPUs (AMD EPYC)."]}}